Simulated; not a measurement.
{"formula": "Li2Cr2SnO6", "space_group": "Cmce", "property": "electric field gradients and quadrupole couplings", "method": {"name": "r²SCAN+U (U = 1 eV on Cr)", "program": "dft", "known_error": "In our tests on 74 crystals, none a known magnet or with a U, 83 quadrupole couplings lay typically 10% from the measured ones, but small ones can be far off, and in four salts with nearly degenerate d orbitals Fe's Mössbauer splittings were mostly 1.6 to 3 times too large."}, "notes": ["The gradients are for atoms at rest. Vzz is the tensor's principal value of largest size. A coupling is the size of eQVzz/h, for the isotope's tabulated quadrupole moment Q (Stone, IAEA, INDC(NDS)-0833, 2021). A site's number counts its element's sites in the structure's order.", "Spin–orbit coupling is left out, which can move the gradients at and beside Sn. In our tests it moved some heavy elements' by next to nothing, and Bi's in Bi₂Se₃ by over half.", "The remaining notes are on the crystal's structure and ground state.", "In our tests on oxides, the gap in r²SCAN with a U missed measured ones by 0.5 eV on average, and was about as often too wide as too narrow.", "r²SCAN+U can choose the wrong magnetic order, or give one to a crystal that really has none."], "caution": "Some of these results are doubtful; see the notes after them.", "values": {"sites": {"Li": {"Vzz_1e21_V_per_m2": 0.126, "asymmetry": 0.17, "Vzz_axis": "at 76° to its shortest bond (to O)", "isotope": "7Li", "quadrupole_coupling_size_MHz": 0.121, "highest_NQR_line_MHz": 0.061}, "Cr": {"Vzz_1e21_V_per_m2": 2.69, "asymmetry": 0.5, "isotope": "53Cr", "quadrupole_coupling_size_MHz": 9.76, "highest_NQR_line_MHz": 5.08}, "Sn": {"Vzz_1e21_V_per_m2": -12.0, "asymmetry": 0.76}, "O1": {"Vzz_1e21_V_per_m2": -3.88, "asymmetry": 0.83, "isotope": "17O", "quadrupole_coupling_size_MHz": 2.4, "highest_NQR_line_MHz": 0.653}, "O2": {"Vzz_1e21_V_per_m2": -2.86, "asymmetry": 0.43, "isotope": "17O", "quadrupole_coupling_size_MHz": 1.77, "highest_NQR_line_MHz": 0.513}}}, "structure": {"cell": {"a": 9.081, "b": 5.18, "c": 10.059}, "sites": [["Li", "8e", 0.25, 0.0995, 0.25], ["Cr", "8d", 0.3363, 0, 0], ["Sn", "4a", 0, 0, 0], ["O", "8f", 0, 0.1605, 0.5999], ["O", "16g", 0.1757, 0.1675, 0.893]], "relaxed_in": "r²SCAN+U (U = 1 eV on Cr)", "starting_structure": "a calculated one from the Alexandria database"}, "ground_state": {"method": "r²SCAN+U", "program": "dft", "energy_above_hull_meV_per_atom": 106, "magnetic_order": "antiferromagnetic"}, "notes_on_the_results": {"notes": ["The gradients are those of the magnetic state, whose order, uneven filling of the orbitals or slight distortion can give a site a gradient or an asymmetry that the structure's symmetry forbids. Where it makes a site's atoms differ, the largest is given. Vzz runs from −2.86 to −2.76 at O2. An NQR line leaves out the hyperfine field of that order, which would split it.", "Where the asymmetry is near 1, Vzz's sign and axis say little."]}, "run_times": {"this_property": ["r²SCAN+U single point with electric field gradients (44 atoms, 90 k-points, spin-polarised): 69 s on 16 vCPUs (Intel Xeon)."]}}